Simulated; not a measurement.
{"step": "SiHF* → SiH* + F*", "face": "Ru(0001)", "about": "Part of a network of reactions for the thermal atomic layer deposition of Ru on itself. The slab was cut from the crystal at rev-vdW-DF2's lattice (a = 2.711, c = 4.276 Å), and is 6.4 Å thick, with its lowest 50% of atoms held. In rev-vdW-DF2's tests of this slab with Cl, CO and an adatom, a finer k-mesh than the energies' moved an energy of adsorption by up to 0.01 eV (0.5%), a wider cell (where the site was the same) by 0.01 eV (0.6%), and more held layers by 0.07 eV (3.3%), where the percentages are of those energies' mean size.", "method": "Plane-wave PAW DFT in our DFT code. rev-vdW-DF2 made the structures and vibrations, from starts that learned potentials proposed, and r²SCAN+rVV10, optB88-vdW and RPBE are single points on those structures. optB88-vdW is close kin to rev-vdW-DF2, so their agreement shows little, and RPBE has no dispersion, so it binds large fragments too weakly. A star marks what is adsorbed. Each fragment is alone in its cell on a clean face, where a film that grows is crowded and rough. Energies are electronic, with no zero-point energy unless they say so. The slab is Ru64, with its lowest 32 atoms held, in a cell of 1.02 nm² by 22.5 Å, with a dipole correction. Its k-mesh is 2×2 shifted for structures and 3×3 shifted for energies, which are extrapolated from a Gaussian smearing of 0.2 eV. Each energy had a search for lower electronic states. rev-vdW-DF2's also tested for a magnet, and the other methods have spin only where it found one. Wavenumbers are with the slab held still, so by the reduced mass the stretch of a bond to one of its atoms is too low, by up to about half where that atom is much the lighter. Reactants and products are each at their lowest found, and apart, from runs that aren't among those timed here. Atoms count as bonded within 1.22 times the sum of their covalent radii plus 0.1 Å, and hollows of different stacking aren't told apart.", "search": "The learned potential PET-MAD began 18 scans and 40 guesses with the bonds half made, and refined the lowest, which it also tried at 24 other places. Another learned potential climbed from 32 copies of the lowest tops. A second search began from a low pose of SiHF* that DFT had relaxed, and DFT also tried pulling that apart. DFT tried 3 of the lowest paths, and a lower one may exist. Moves between sites and conformers are taken to be faster than the step. One calculator jumped between all these structures, which is the likely cause of any warning on its trajectory's energy.", "known_errors": ["Against 15 barriers of small molecules on Ru, Rh, Ir and NiAl, derived from measurements (three are those of functionals that match molecular beams, one of them RPBE), the mean absolute error was 0.41 eV (46% of the mean size) in rev-vdW-DF2, 0.50 (55%) in r²SCAN+rVV10, 0.35 (39%) in optB88-vdW and 0.16 (18%) in RPBE. On average rev-vdW-DF2 put the 7 from the gas 0.56 eV (77%) too low, the 5 splittings on the surface 0.29 eV (31%) too low and the 3 recombinations 0.28 eV (22%) too high. In rev-vdW-DF2, 29 differences between them of over 0.2 eV (0.87 on average) were 58% off, and 86% had the right sign. So rev-vdW-DF2 missed our pass mark (0.2 eV and 25%, with differences under 50% off and 85% right in sign). RPBE met it. Trends between faces are barely tested. No measured case had a halogen, a precursor or a large ligand, or was on Mo or a silicide.", "A random 162 steps were searched again on PET-MAD alone, about three times as hard and from another seed. In rev-vdW-DF2 its top was over 0.1 eV lower (about 14% of a typical barrier) in 24, and that much higher in 11. Only 10 of the lower ones were converged saddles that lead to the products, and those were at most 0.5 eV lower.", "As a test of the program alone, VASP made r²SCAN+rVV10 single points on the same structures for 1099 steps of smaller fragments without spin. Its barriers differed from our DFT code's by a mean 0.004 eV (0.6% of their mean size), and by at most 0.03."], "outcome": "The top is a saddle that was converged on DFT's forces, with a negative curvature along its mode. DFT relaxations from its two sides gave the structures before and after it. Those could stop at 0.05 eV/Å, so either may be a shelf and no true minimum.", "top_above_the_reactants_eV": {"rev-vdW-DF2": 1.51, "r²SCAN+rVV10": 1.59, "optB88-vdW": 1.45, "RPBE": 1.58, "range": "0.14 eV, 9% of their mean size (0.14 eV without RPBE)"}, "reaction_energy_eV": {"rev-vdW-DF2": 1.15, "r²SCAN+rVV10": 1.15, "optB88-vdW": 1.09, "RPBE": 1.26, "range": "0.17 eV, 15% of their mean size (0.06 eV without RPBE)", "signs": "agree"}, "rates": {"about": "By transition-state theory, at kT/h over the highest in free energy of the top and the two sides, with no tunnelling, diffusion or count of equivalent paths. Where two fragments meet, a constant is per site, and is to be multiplied by both coverages. The adsorbate's atoms vibrate harmonically on a rigid slab, with imaginary modes and those under 50 cm⁻¹ raised to that, which understates the entropy of what is loosely bound.", "°C": [200, 300, 400], "forward": {"rev-vdW-DF2_zero_point_change_to_the_top_eV": -0.01, "rev-vdW-DF2_prefactor_over_the_top_at_300_°C_per_s": "5.8e+12", "log10_rate_constant_per_s": {"rev-vdW-DF2": [-3.3, -0.5, 1.5], "r²SCAN+rVV10": [-4.1, -1.1, 1.0], "optB88-vdW": [-2.6, 0.1, 2.0], "RPBE": [-4.1, -1.1, 1.0], "range": [1.5, 1.2, 1.0], "range_without_RPBE": [1.5, 1.2, 1.0]}}, "backward": {"rev-vdW-DF2_zero_point_change_to_the_top_eV": 0.0, "rev-vdW-DF2_prefactor_over_the_top_at_300_°C_per_s": "5.9e+12", "log10_rate_constant_per_s": {"rev-vdW-DF2": [8.9, 9.5, 10.0], "r²SCAN+rVV10": [8.1, 9.0, 9.5], "optB88-vdW": [8.9, 9.6, 10.1], "RPBE": [9.3, 9.9, 10.3], "range": [1.2, 0.9, 0.8], "range_without_RPBE": [0.8, 0.6, 0.6]}}}, "in_rev-vdW-DF2": {"apart": {"SiHF*": "Si to 3 Ru; H to 1 Ru", "F*": "F to 3 Ru", "SiH*": "Si to 3 Ru"}, "along_the_path": {"before": {"eV_against_the_top_on_the_structures_mesh": -0.86, "parting_F1–Si2_Å": 1.65, "bonded": "Si to 3 Ru"}, "top": {"eV_against_the_top_on_the_structures_mesh": 0.0, "parting_F1–Si2_Å": 2.51, "bonded": "F to 1 Ru; Si to 3 Ru"}, "after": {"eV_against_the_top_on_the_structures_mesh": -0.26, "parting_F1–Si2_Å": 3.36, "bonded": "F to 3 Ru; Si to 3 Ru"}}, "at_the_top": {"bonds_to_the_slab_Å": {"F1–Ru(s)": [2.05], "Si2–Ru(s)": [2.34, 2.34, 2.51]}, "own_bonds_Å": {"Si2–H3": 1.5}, "bader_charge_e": -0.06, "bader_charges_e": {"F1": -0.65, "Si2": 1.18, "H3": -0.59}, "work_function_eV": {"clean": 5.3, "with_it": 5.34}, "d_band_centre_of_the_bonded_atoms_when_clean_eV": -1.46, "largest_move_of_a_slab_atom_Å": 0.11, "wavenumbers_cm-1": "150i 55 138 225 362 407 450 557 2123", "structure_Å": "F1 0.00 0.00 2.00; Si2 2.18 1.22 1.77; H3 2.06 1.14 3.25; Ru(s) 0.58 0.30 0.06; Ru(s) 3.45 0.29 0.04; Ru(s) 2.01 2.79 0.04"}}, "doubts": ["Some of these results are doubtful; see the notes after them."], "notes_on_the_results": {"doubts": ["SiHF* is 0.67 eV higher in rev-vdW-DF2 in the lowest pose found with no bond past the usual limit."]}, "run_times": ["a search for a fragment's poses with the learned potential PET-MAD (67 atoms): 117 s on 16 vCPUs (AMD EPYC).", "a search for a step's saddles with the learned potential PET-MAD, 2 runs (67 atoms): 197 to 1,196 s each on 16 vCPUs (AMD EPYC, Intel Xeon).", "rev-vdW-DF2 search for a saddle and its ends in our DFT code, with the learned potential PET-MAD choosing the steps, 3 runs (67 atoms): 508 to 1,614 s each on 16 vCPUs (AMD EPYC, Intel Xeon).", "rev-vdW-DF2 relaxation of a slab in our DFT code (64 atoms): 29 s on 16 vCPUs (AMD EPYC).", "rev-vdW-DF2 single point on a slab in our DFT code, with a search for lower electronic states, 3 runs (64 to 67 atoms): 16 to 411 s each on 16 vCPUs (AMD EPYC, Intel Xeon).", "r²SCAN+rVV10 single point on a slab in our DFT code, with a search for lower electronic states, 2 runs (64 to 67 atoms): 130 to 214 s each on 16 vCPUs (AMD EPYC, Intel Xeon).", "optB88-vdW single point on a slab in our DFT code, with a search for lower electronic states, 2 runs (64 to 67 atoms): 32 to 53 s each on 16 vCPUs (AMD EPYC).", "RPBE single point on a slab in our DFT code, with a search for lower electronic states, 2 runs (64 to 67 atoms): 24 to 90 s each on 16 vCPUs (AMD EPYC, Intel Xeon).", "searches for saddles and their ends with a learned potential, and not DFT (67 atoms): 9 s on one shared H100.", "rev-vdW-DF2 force constants of an adsorbate by finite differences in our DFT code (67 atoms): 193 s on 16 vCPUs (AMD EPYC)."]}